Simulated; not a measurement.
{"formula": "Sr2CuO2F", "space_group": "R-3m", "property": "elastic stiffness", "method": {"name": "r²SCAN, from the stresses under strains of about 1% with the atoms relaxed, at 0 K", "program": "dft", "known_error": "In our tests of r²SCAN on semiconductors and insulators without moments, the bulk modulus was typically 6% from the measured one (167 crystals), and the shear modulus 4%, mostly too high (57)."}, "notes": ["The constants are the independent ones, in Voigt's notation, with x along a and y in the plane of a and b.", "The first three moduli are a polycrystal's, as Hill's means of Reuss's and Voigt's bounds, and they give the sound speeds and the Debye temperature. The hydrostatic bulk modulus is a single crystal's, in the limit of zero pressure. The minimum conductivity is Cahill's estimate of what vibrations alone would carry in the same solid fully disordered, at high temperature, and isn't the crystal's.", "An elastically stable crystal can still have unstable vibrations.", "The remaining notes are on the crystal's structure and ground state.", "r²SCAN binds monovalent Cu in oxides too weakly against divalent Cu and the metal, by about 0.1 eV for each Cu atom in our test against measurement. So it makes Cu₂O unstable against CuO and Cu, though the real one is stable.", "r²SCAN puts Cu's and Ag's filled d levels too high, so such a compound's gap is typically 0.8 to 1.5 eV too narrow, and can close."], "values": {"bulk_modulus_GPa": 59.8, "shear_modulus_GPa": 16.8, "young_modulus_GPa": 46.0, "poisson_ratio": 0.37, "elastically_stable": true, "elastic_constants_GPa": {"C11": 95.2, "C12": 63.1, "C13": 45.5, "C33": 63.5, "C44": 18.0, "C14": -2.0}, "density_g_per_cm3": 4.39, "hydrostatic_bulk_modulus_GPa": 57.2, "bulk_modulus_bounds_GPa": [57.2, 62.5], "shear_modulus_bounds_GPa": [16.5, 17.1], "universal_anisotropy_index": 0.26, "bulk_over_shear_modulus": 3.57, "young_moduli_along_x_y_z_GPa": [47.2, 47.2, 37.3], "linear_compressibilities_along_x_y_z_per_TPa": [3.04, 3.04, 11.4], "longitudinal_sound_speed_km_per_s": 4.33, "transverse_sound_speed_km_per_s": 1.96, "mean_sound_speed_km_per_s": 2.2, "debye_temperature_K": 249, "minimum_lattice_thermal_conductivity_W_per_m_K": 0.66}, "structure": {"cell": {"a": 3.944, "c": 24.417}, "sites": [["Sr", "6c", 0, 0, 0.2318], ["Cu", "3a", 0, 0, 0], ["O", "6c", 0, 0, 0.0736], ["F", "3b", 0, 0, 0.5]], "relaxed_in": "r²SCAN", "starting_structure": "a calculated one from the Open Quantum Materials Database"}, "ground_state": {"method": "r²SCAN", "program": "dft", "energy_above_hull_meV_per_atom": 92, "magnetic_order": "none"}, "run_times": {"this_property": ["r²SCAN relaxation in a fixed cell for the elastic constants, 4 runs (6 atoms, 242 k-points): from 9 s (3 steps) to 11 s (4 steps) on 16 vCPUs (AMD EPYC), summing to 39 s.", "r²SCAN relaxation in a fixed cell for the elastic constants (6 atoms, 242 k-points, 1 step): 10 s on 4 vCPUs (AMD EPYC).", "Together these used 11 vCPU-minutes."]}}